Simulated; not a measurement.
{"formula": "MoCrC", "space_group": "P2_1/c", "property": "electric field gradients and quadrupole couplings", "method": {"name": "r²SCAN", "program": "dft", "known_error": "In our tests on 74 crystals, none a known magnet or with a U, 83 quadrupole couplings lay typically 10% from the measured ones, but small ones can be far off, and in four salts with nearly degenerate d orbitals Fe's Mössbauer splittings were mostly 1.6 to 3 times too large."}, "notes": ["The gradients are for atoms at rest. Vzz is the tensor's principal value of largest size. A coupling is the size of eQVzz/h, for the isotope's tabulated quadrupole moment Q (Stone, IAEA, INDC(NDS)-0833, 2021).", "The gradients are those of the magnetic state, whose order, uneven filling of the orbitals or slight distortion can give a site a gradient or an asymmetry that the structure's symmetry forbids. Where it makes a site's atoms differ, the largest is given. An NQR line leaves out the hyperfine field of that order, which would split it.", "The remaining notes are on the crystal's structure and ground state.", "r²SCAN puts the magnetic metals Cr, Fe and Co too low in energy beside many of their compounds, so one that has been made can seem unstable, most of all where that element is among its competing phases.", "r²SCAN can give a metal moments that are too large, or that the real one lacks, and can choose the wrong order."], "caution": "Some of these results are doubtful; see the notes after them.", "values": {"sites": {"Mo": {"Vzz_1e21_V_per_m2": -8.82, "asymmetry": 0.91, "isotope": "95Mo", "quadrupole_coupling_size_MHz": 4.69, "highest_NQR_line_MHz": 1.26}, "Cr": {"Vzz_1e21_V_per_m2": 2.69, "asymmetry": 0.83, "Vzz_axis": "at 80° to its shortest bond (to C)", "isotope": "53Cr", "quadrupole_coupling_size_MHz": 9.76, "highest_NQR_line_MHz": 5.41}, "C": {"Vzz_1e21_V_per_m2": -0.5, "asymmetry": 0.8}}}, "structure": {"cell": {"a": 4.638, "b": 5.109, "c": 7.344, "beta": 127.35}, "sites": [["Mo", "4e", 0.1201, 0.0777, 0.3819], ["Cr", "4e", 0.3677, 0.5747, 0.6175], ["C", "4e", 0.3796, 0.7511, 0.3731]], "relaxed_in": "r²SCAN", "starting_structure": "a calculated one from the Alexandria database"}, "ground_state": {"method": "r²SCAN", "program": "dft", "energy_above_hull_meV_per_atom": 66, "magnetic_order": "antiferromagnetic"}, "notes_on_the_results": {"notes": ["By Löwdin's projections, Cr's d orbitals hold 4.99 electrons, and dxy + dx²−y² − (dxz + dyz)/2 − dz² is −0.06, with z along the axis of Vzz. These counts move charge from anions to cations, so they compare only between sites with like neighbours, and to about 0.03 electron. A positive imbalance makes Vzz more positive, but uneven p orbitals, which aren't counted, often outweigh it.", "At Mo and C, a coarser mesh of k-points may change the gradient by up to a quarter, or by 0.04 × 10²¹ V/m² where it is small.", "Where the asymmetry is near 1, Vzz's sign and axis say little."]}, "run_times": {"this_property": ["r²SCAN single point with electric field gradients, 2 runs (12 atoms, spin-polarised): 1.7 min (630 k-points) and 2.8 min (1,344 k-points) on 16 vCPUs (AMD EPYC).", "r²SCAN single point (12 atoms, 630 k-points, spin-polarised): 67 s on 16 vCPUs (AMD EPYC).", "Together these used 89 vCPU-minutes."]}}